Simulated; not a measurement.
{"formula": "Hf3GeO8", "space_group": "I-42m", "property": "core-level shift in X-ray photoemission", "of": {"line": "Hf 4f", "reference": "hafnium, in space group 194"}, "method": {"name": "r²SCAN without spin–orbit coupling, with a core electron taken out of one atom in a supercell of 96 atoms, and the valence electrons relaxed (ΔSCF). Our own script subtracts the reference crystal's result", "program": "VASP 6.6.1, with our DFT code and pydefect 0.10.1 for a charged supercell's images", "known_error": "In our tests on 16 lines of oxides with a gap, 11 shifts were 0.4 to 1.5 eV above the measured ones, by 1.1 on average, and the others, which were Ti's and those of the narrow-gap Bi₂O₂Se, were up to 0.8 below them."}, "notes": ["The hole leaves the supercell charged. The screening part includes a correction of +0.45 eV for its periodic images, with the electrons' permittivity of 4.3 to 4.6 that our DFT code gives in r²SCAN.", "Counted from the valence band's top, as the known error's measurements of such crystals are too, a shift tells as much of that top as of the atom's charge. Counted from the Fermi level, as most spectra are, the line would lie higher by up to that top's real distance from the conduction band. The top is r²SCAN's, whose error differs between kinds of state, so a small shift between two crystals with unlike tops may be the functional's.", "The sites of Hf are numbered as the structure lists them, and a value without a site is the mean over its atoms.", "A positive shift is a higher binding energy than the reference's. The initial-state part is from the level's depth in the ground state, and the screening part is positive where the hole is screened less well than in the reference. Satellites, vibrations and surfaces are left out.", "The level's depth is from the crystal's own cell, and the screening part from two runs of the supercell with the same settings, with the hole and without. There the hole's atom is a species of its own, and the others may have softer PAW files.", "The reference was calculated at its measured structure.", "The remaining notes are on the crystal's structure and ground state.", "The gap in r²SCAN is typically 20 to 30% too narrow, by our tests."], "values": {"binding_energy_from_the_valence_band_top_eV": 14.39, "binding_energy_shift_eV": 0.19, "initial_state_part_eV": -1.74, "screening_part_eV": 1.92, "binding_energy_from_the_valence_band_top_by_site_eV": {"Hf1": 14.66, "Hf2": 14.25}, "binding_energy_shift_by_site_eV": {"Hf1": 0.46, "Hf2": 0.05}, "initial_state_part_by_site_eV": {"Hf1": -1.45, "Hf2": -1.88}, "screening_part_by_site_eV": {"Hf1": 1.92, "Hf2": 1.93}, "counted_from": "the valence band's top", "reference_counted_from": "the Fermi level"}, "structure": {"cell": {"a": 4.984, "c": 10.442}, "sites": [["Hf", "2a", 0, 0, 0], ["Hf", "4d", 0, 0.5, 0.25], ["Ge", "2b", 0, 0, 0.5], ["O", "8i", 0.1966, 0.1966, 0.1599], ["O", "8i", 0.2148, 0.2148, 0.4113]], "relaxed_in": "r²SCAN", "starting_structure": "a calculated one from the Materials Project"}, "ground_state": {"method": "r²SCAN", "program": "our DFT code", "energy_above_hull_meV_per_atom": 12, "magnetic_order": "none"}, "run_times": {"this_property": ["Our DFT code, r²SCAN DFPT permittivity and Born charges with their ground state (12 atoms, 75 k-points, further k-points of its own for the field's response): 18 s on 4 vCPUs (AMD EPYC).", "pydefect, image-charge correction: 1 s on 4 vCPUs (Intel Xeon).", "Its runs, timed or not, include those on its reference."]}}